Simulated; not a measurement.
{"formula": "BaSrS2", "space_group": "P4/nmm", "property": "orbital make-up of the electronic states", "method": {"name": "r²SCAN+rVV10, with Löwdin's projections of the states", "program": "our DFT code", "known_error": "In our tests on 61 crystals, our DFT code and VASP agreed within 0.05 eV on a centre and 1 point on a share nine times in ten, but another choice of orbitals often changes a share by 10 to 60% of itself, and typically moves a centre by 0.1 eV, or by 0.3 for an early metal's d and 0.7 for a metal's p."}, "notes": ["Our DFT code projects the states on free atoms' orbitals, made orthogonal by Löwdin's method, and our own script averages over energy, so counts and shares are approximate.", "A shell's centre is the mean energy of the middle 80% of its filled states, over all its element's atoms, and its marks are the means around their 10% and 90% points. Its count includes its share of the bonds, so a formally empty shell has one too.", "Energies are from the valence-band top, and states are counted down to −17 eV. A shell may have gaps between its marks, so its centre is a mean and needn't be a level. Weight in a distant band can pull a mark far out, and the centre too.", "The shares of the highest filled and the lowest empty state are means over any states that are degenerate with them. Those within 0.3 eV can differ, since a flatter band nearby can outweigh that state.", "The rest of the states lies in shells that aren't named, such as most elements' outer s, or in no orbital, as between the atoms. Most metals' empty p shells aren't projected on, so their neighbours' counts and shares take in part of that weight.", "The empty d shells of Ba and Sr are projected on for the shares, and not for the counts.", "The d shells of Ba and Sr are wide enough to take in part of the neighbours' states, so their weight in the filled states can be too high.", "These states are calculated without spin–orbit coupling, which would split Ba 5p.", "The remaining notes are on the crystal's structure and ground state.", "The gap in r²SCAN+rVV10 is typically 20 to 30% too narrow, by our tests."], "caution": "The crystal's structure or ground state is in some doubt; see the notes after the results.", "values": {"filled_shells": {"Ba 5p": {"electrons_per_atom": 6.0, "centre_eV": -11.39, "lower_mark_eV": -12.2, "upper_mark_eV": -10.0}, "S 3p": {"electrons_per_atom": 5.5, "centre_eV": -0.9, "lower_mark_eV": -1.7, "upper_mark_eV": -0.4}}, "shares_within_0.3_eV_of_the_valence_band_top_percent": {"S 3p": 90, "Ba 5d": 4, "Sr 4d": 2, "the rest": 4}, "shares_within_0.3_eV_of_the_conduction_band_bottom_percent": {"Ba 5d": 72, "Sr 4d": 23, "S 3p": 2, "the rest": 3}, "shares_of_the_highest_filled_state_percent": {"S 3p": 97, "the rest": 3}, "shares_of_the_lowest_empty_state_percent": {"Ba 5d": 80, "Sr 4d": 18, "the rest": 2}}, "structure": {"origin_choice": 2, "cell": {"a": 4.404, "c": 12.399}, "sites": [["Ba", "2c", 0.25, 0.25, 0.1291], ["Sr", "2c", 0.25, 0.25, 0.6209], ["S", "2c", 0.25, 0.25, 0.3815], ["S", "2c", 0.25, 0.25, 0.8672]], "relaxed_in": "r²SCAN+rVV10", "starting_structure": "a calculated one from the Open Quantum Materials Database"}, "ground_state": {"method": "r²SCAN+rVV10", "program": "our DFT code", "energy_above_hull_meV_per_atom": 25, "magnetic_order": "none"}, "notes_on_the_results": {"notes": ["The highest energy at which Ba 5p holds most of the states is −11.19 eV, and the next band begins 0.25 eV above that.", "The remaining notes are on the crystal's structure and ground state.", "Another structure of this formula, one from Alexandria in space group R-3m, lies 12 meV per atom below the crystal."]}, "run_times": {"this_property": ["Our DFT code, r²SCAN+rVV10 single point with density of states, 2 runs (8 atoms, 108 k-points, 845-point k-mesh for the density of states): 11 s each on 16 vCPUs (AMD EPYC).", "Of these, the runs added for the analysis of the shells (methods run: r²SCAN+rVV10) used 2.9 vCPU-minutes.", "Of these, the runs added for the analysis of the band edges (methods run: r²SCAN+rVV10) used 2.9 vCPU-minutes.", "A calculation may also rest on runs that weren't added for it."]}}